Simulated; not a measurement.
{"material": "amorphous SiO₂/largely crystalline HfO₂ with an oxide layer of Sr", "family": "dipole layers between amorphous silica and largely crystalline hafnia", "design": {"dopant": "Sr", "codopant": null, "share": 50}, "added_cations_1e14_per_cm2": {"Sr": 7.26}, "method": "Learned potentials made this structure. NEP89 quenched the two films, and PET-MAD relaxed them, and then, with every mass set to 25 u, melted the middle of the stack at 5000 K, held it at 3200 K for 4.5 ps, cooled it to 1400 K in 9 ps and then to 100 K, and relaxed it. r²SCAN at 500 eV (PAW, Γ point, dipole correction) then relaxed it for up to 12 steps, towards 0.12 eV/Å. Atoms tagged 0 stayed where the potentials put them, and those tagged 2 moved as one body. The undoped stacks' and crystalline oxides' values were calculated beforehand in the DFT code, with the same PAW files. A threshold shift is the vacuum step of a blank, which is the same stack with a layer of HfO₂, less this stack's.", "check_against_measurements": "This method missed its check: for six elements, differences between mean shifts were 0.32 V off, where 0.25 was allowed and predicting no change gives 0.44. That supports a large change's direction, and not its size. The other quantities are unchecked. Measured with Sr alone, in other stacks: the most negative of five caps of unknown dose (Kirsch et al., Applied Physics Letters, 2008), whose shifts were 0.25 to 0.6 V in size (Sivasubramani et al., VLSI Symposium 2007).", "limits": "There is no silicon channel, gate metal or fixed charge, and the layer was put at the interface by hand. The potentials have no explicit long-range electrostatics. PET-MAD's energies favour large dipoles more than r²SCAN's do, so it probably exaggerates differences between layers. The slab's free faces can set its gap. The melt's height is fixed by an assumed volume for each oxide, which the added thickness mostly repeats.", "note": "This is one small glass. Its step scatters from glass to glass by 0.6 to 1.2 V, depending on the layer, so only the mean of many is a prediction. A state's shares are as the DFT code divides it among the atoms, and another division would give other shares.", "zero_of_the_shifts": "The blank only adds HfO₂ to HfO₂, which should shift nothing, yet its vacuum step lies 0.26 ± 0.05 V from that of the stack with no layer, for an unknown cause. So the zero of these shifts is unsure by about that much, and those from the blank were mostly more negative than the measured ones.", "threshold_shift_of_all_cells_V": {"mean": -1.185, "standard_error": 0.085, "cells": 127, "mean_from_the_stack_with_no_layer": -0.909}, "r2SCAN": {"vacuum_step_hafnia_less_silica_eV": 0.279, "slab_gap_eV": 3.602, "highest_filled_state_shares": {"O": 0.94, "Si": 0.0, "Hf": 0.05, "Sr": 0.01}, "lowest_empty_state_shares": {"O": 0.68, "Si": 0.19, "Hf": 0.02, "Sr": 0.11}, "threshold_shift_V": -1.295, "largest_force_left_eV_per_angstrom": 0.116, "dopants": {"Sr": {"effective_coordination_number": 5.2, "oxygen_bond_angstrom": 2.542, "share_of_its_oxygens_on_Si": 0.53, "share_of_its_oxygens_on_Hf": 0.5}}, "Si_O_Si_bridges": 43, "oxygens_on_one_Si": 10, "O_O_bonds": 0}, "structure_from_the_learned_potentials": {"cell_angstrom": [10.5, 10.5, 29.0], "elements": "O Si O O O Si Si Si Si O O Si O O O O Si O O O O O O Si O Si O O O O O Si O O O O Si O O Si O O Si O Si Si O O O Si Si Si Si O Si Si O Si O O O Si Si O O O O O O O O O O Hf O O O Hf Hf Hf O O O Hf O O O O Hf Hf Hf Hf O Hf Hf O O O O O Hf Hf O O O Hf Hf Hf O O O O O O O Hf O O O O O O O Hf O O Hf Hf Hf O O Hf O O O O Hf O O O O O O Hf Sr Sr O O Sr O Sr O Sr O Sr O Sr Sr O O", "tags": "1001110111111100000110001101011101111010101110000101000111010000011100012222111221212111111121221122212122212222111211122112121221112211221122121111111111111111", "positions_angstrom": [[1.161, 8.685, 12.921], [4.524, 10.298, 5.77], [1.972, 4.996, 6.316], [3.653, 0.165, 9.761], [4.043, 4.392, 10.973], [3.423, 3.418, 12.104], [3.104, 3.962, 6.886], [9.296, 6.44, 12.224], [6.4, 7.401, 13.19], [0.897, 8.76, 10.211], [9.04, 4.81, 12.192], [0.975, 9.569, 11.626], [3.856, 1.944, 11.468], [8.99, 2.343, 11.536], [4.598, 0.019, 7.408], [3.506, 0.895, 5.106], [0.924, 6.164, 6.781], [7.426, 4.479, 6.163], [9.435, 8.549, 8.48], [10.42, 6.549, 13.372], [6.057, 6.234, 14.225], [1.912, 10.171, 6.711], [0.801, 6.593, 8.35], [9.848, 1.529, 6.114], [10.235, 0.103, 11.855], [7.983, 3.592, 11.949], [3.828, 8.836, 5.545], [5.95, 8.835, 13.804], [4.62, 3.964, 6.219], [6.953, 6.463, 9.53], [4.328, 6.532, 9.599], [0.004, 7.625, 9.41], [3.237, 8.404, 8.064], [1.891, 5.649, 10.407], [7.178, 4.046, 10.638], [6.977, 3.267, 13.128], [2.692, 1.161, 10.628], [7.57, 10.186, 7.363], [5.426, 1.203, 13.746], [2.565, 8.672, 6.59], [7.999, 7.268, 12.714], [9.697, 3.078, 6.52], [5.614, 2.77, 13.941], [5.675, 7.488, 11.672], [5.624, 7.298, 10.06], [2.15, 1.126, 5.989], [9.974, 0.565, 7.427], [9.91, 5.659, 6.397], [6.497, 2.114, 6.75], [3.304, 5.3, 9.83], [7.138, 0.727, 6.179], [8.823, 0.685, 11.284], [8.919, 4.444, 6.868], [8.658, 4.427, 8.487], [4.135, 9.626, 8.692], [7.236, 4.869, 9.268], [5.412, 8.846, 9.467], [0.772, 7.706, 14.18], [6.092, 4.233, 8.365], [1.548, 1.9, 9.89], [2.488, 2.455, 6.885], [8.942, 10.105, 8.245], [6.124, 3.7, 6.822], [1.508, 7.546, 6.107], [8.492, 1.073, 5.334], [7.657, 0.191, 12.21], [8.678, 0.308, 9.707], [9.738, 6.819, 10.655], [3.309, 4.565, 8.351], [6.03, 0.002, 5.234], [0.724, 1.404, 5.257], [1.873, 3.366, 12.482], [3.64, 2.705, 22.076], [5.39, 3.821, 22.357], [0.143, 5.232, 21.875], [5.384, 5.192, 23.826], [9.335, 3.194, 15.118], [7.303, 3.635, 19.461], [7.326, 10.422, 19.745], [7.143, 1.238, 23.466], [7.141, 10.482, 21.885], [9.143, 3.965, 20.234], [1.889, 10.442, 23.838], [0.351, 9.892, 16.589], [7.138, 7.956, 22.068], [5.696, 1.056, 18.964], [1.895, 8.406, 20.27], [10.283, 8.538, 15.171], [2.911, 7.678, 18.601], [3.671, 0.875, 19.925], [0.062, 8.466, 19.542], [9.277, 2.604, 16.949], [3.628, 5.232, 21.875], [5.193, 2.436, 17.335], [8.894, 3.82, 22.36], [8.887, 5.195, 23.827], [9.37, 0.675, 16.145], [3.605, 2.434, 18.668], [8.896, 10.443, 23.837], [5.391, 10.443, 23.84], [5.388, 9.073, 22.367], [3.603, 4.606, 19.297], [3.637, 10.481, 21.883], [7.289, 2.722, 17.58], [0.143, 2.705, 22.078], [3.634, 6.483, 23.461], [1.891, 3.823, 22.364], [0.027, 1.522, 19.893], [0.142, 10.483, 21.879], [0.136, 7.957, 22.07], [5.394, 2.385, 23.886], [1.883, 7.636, 23.89], [9.826, 6.669, 19.365], [1.058, 8.32, 17.744], [5.597, 9.271, 20.174], [3.642, 1.236, 23.466], [9.614, 4.578, 17.426], [7.175, 9.353, 17.994], [8.415, 1.576, 19.791], [1.893, 2.385, 23.894], [5.388, 7.633, 23.888], [5.066, 0.534, 16.414], [5.414, 3.793, 20.21], [7.135, 6.486, 23.456], [1.82, 4.029, 20.213], [7.133, 5.231, 21.871], [5.22, 9.643, 17.816], [8.888, 9.073, 22.363], [0.142, 1.234, 23.467], [2.037, 5.809, 18.374], [4.333, 6.524, 19.39], [0.188, 4.911, 19.084], [7.144, 2.706, 22.073], [8.884, 7.635, 23.887], [10.393, 10.385, 18.688], [1.855, 1.184, 20.406], [1.886, 9.073, 22.364], [3.636, 7.956, 22.076], [3.392, 9.878, 18.689], [4.23, 8.099, 16.962], [1.887, 5.193, 23.837], [8.892, 2.386, 23.893], [8.724, 9.039, 20.306], [0.136, 6.487, 23.46], [0.54, 1.938, 13.98], [5.406, 10.32, 11.782], [0.322, 2.562, 18.282], [4.423, 4.347, 17.396], [6.898, 7.061, 19.752], [7.13, 5.208, 18.422], [3.585, 9.521, 14.876], [2.181, 7.285, 14.801], [7.616, 5.075, 15.971], [5.824, 3.218, 15.465], [0.42, 3.899, 10.419], [4.311, 3.653, 13.458], [3.931, 5.702, 15.447], [7.375, 0.031, 14.802], [1.685, 0.305, 15.545], [2.264, 0.043, 11.771]]}, "structure_after_r2SCAN": {"cell_angstrom": [10.5, 10.5, 29.0], "elements": "O Si O O O Si Si Si Si O O Si O O O O Si O O O O O O Si O Si O O O O O Si O O O O Si O O Si O O Si O Si Si O O O Si Si Si Si O Si Si O Si O O O Si Si O O O O O O O O O O Hf O O O Hf Hf Hf O O O Hf O O O O Hf Hf Hf Hf O Hf Hf O O O O O Hf Hf O O O Hf Hf Hf O O O O O O O Hf O O O O O O O Hf O O Hf Hf Hf O O Hf O O O O Hf O O O O O O Hf Sr Sr O O Sr O Sr O Sr O Sr O Sr Sr O O", "tags": "1001110111111100000110001101011101111010101110000101000111010000011100012222111221212111111121221122212122212222111211122112121221112211221122121111111111111111", "positions_angstrom": [[1.219, 8.62, 12.819], [4.524, 10.298, 5.77], [1.972, 4.996, 6.316], [3.609, 0.103, 9.779], [4.098, 4.424, 10.972], [3.512, 3.393, 12.068], [3.104, 3.962, 6.886], [9.4, 6.383, 12.186], [6.546, 7.331, 13.132], [0.923, 8.776, 10.155], [9.07, 4.767, 12.16], [0.997, 9.559, 11.584], [3.932, 1.95, 11.36], [9.032, 2.339, 11.38], [4.598, 0.019, 7.408], [3.506, 0.895, 5.106], [0.924, 6.164, 6.781], [7.426, 4.479, 6.163], [9.435, 8.549, 8.48], [10.597, 6.414, 13.25], [6.215, 6.106, 14.096], [1.912, 10.171, 6.711], [0.801, 6.593, 8.35], [9.848, 1.529, 6.114], [10.228, 0.051, 11.823], [8.026, 3.551, 11.873], [3.828, 8.836, 5.545], [6.117, 8.76, 13.747], [4.62, 3.964, 6.219], [6.996, 6.488, 9.424], [4.38, 6.528, 9.556], [0.016, 7.63, 9.397], [3.237, 8.404, 8.064], [1.94, 5.685, 10.394], [7.178, 4.096, 10.626], [6.999, 3.078, 12.971], [2.705, 1.182, 10.607], [7.57, 10.186, 7.363], [5.344, 1.059, 13.636], [2.565, 8.672, 6.59], [8.147, 7.262, 12.673], [9.697, 3.078, 6.52], [5.673, 2.6, 13.833], [5.8, 7.452, 11.611], [5.679, 7.297, 10.006], [2.15, 1.126, 5.989], [9.974, 0.565, 7.427], [9.91, 5.659, 6.397], [6.497, 2.114, 6.75], [3.347, 5.314, 9.824], [7.138, 0.727, 6.179], [8.842, 0.686, 11.249], [8.919, 4.444, 6.868], [8.658, 4.427, 8.487], [4.135, 9.626, 8.692], [7.246, 4.885, 9.246], [5.431, 8.848, 9.433], [0.975, 7.559, 14.056], [6.092, 4.233, 8.365], [1.583, 1.908, 9.819], [2.488, 2.455, 6.885], [8.942, 10.105, 8.245], [6.124, 3.7, 6.822], [1.508, 7.546, 6.107], [8.492, 1.073, 5.334], [7.676, 0.227, 12.182], [8.661, 0.291, 9.687], [9.78, 6.783, 10.612], [3.309, 4.565, 8.351], [6.03, 0.002, 5.234], [0.724, 1.404, 5.257], [1.959, 3.303, 12.414], [4.062, 2.428, 21.858], [5.812, 3.545, 22.139], [0.565, 4.955, 21.657], [5.805, 4.916, 23.608], [9.48, 2.927, 14.877], [7.722, 3.327, 19.325], [7.756, 10.156, 19.525], [7.565, 0.962, 23.249], [7.563, 10.206, 21.667], [9.638, 3.633, 19.993], [2.311, 10.166, 23.621], [0.611, 9.692, 16.472], [7.56, 7.679, 21.85], [6.081, 0.816, 18.824], [2.302, 8.14, 20.077], [10.509, 8.302, 15.118], [3.291, 7.444, 18.419], [4.038, 0.676, 19.758], [0.466, 8.244, 19.36], [9.594, 2.41, 16.731], [4.05, 4.956, 21.657], [5.551, 2.205, 17.216], [9.316, 3.544, 22.142], [9.309, 4.919, 23.609], [9.648, 0.476, 15.976], [3.944, 2.209, 18.466], [9.318, 10.166, 23.619], [5.813, 10.167, 23.622], [5.81, 8.797, 22.149], [4.005, 4.38, 19.126], [4.059, 10.204, 21.665], [7.646, 2.503, 17.392], [0.565, 2.429, 21.86], [4.056, 6.207, 23.243], [2.313, 3.546, 22.146], [0.422, 1.418, 19.678], [0.564, 10.207, 21.661], [0.558, 7.681, 21.853], [5.816, 2.109, 23.668], [2.305, 7.359, 23.672], [10.269, 6.429, 19.128], [1.457, 8.12, 17.566], [6.036, 8.98, 19.926], [4.064, 0.96, 23.249], [10.02, 4.378, 17.129], [7.58, 9.139, 17.747], [8.802, 1.334, 19.54], [2.315, 2.109, 23.676], [5.81, 7.357, 23.671], [5.437, 0.298, 16.298], [5.807, 3.508, 19.997], [7.557, 6.21, 23.238], [2.194, 3.773, 19.976], [7.555, 4.955, 21.653], [5.607, 9.378, 17.686], [9.31, 8.797, 22.145], [0.564, 0.958, 23.249], [2.46, 5.548, 18.085], [4.713, 6.296, 19.207], [0.608, 4.68, 18.787], [7.566, 2.43, 21.855], [9.306, 7.359, 23.67], [10.741, 10.177, 18.532], [2.217, 0.924, 20.203], [2.308, 8.797, 22.146], [4.058, 7.68, 21.858], [3.789, 9.647, 18.55], [4.591, 7.867, 16.788], [2.309, 4.917, 23.619], [9.314, 2.11, 23.676], [9.106, 8.745, 20.088], [0.558, 6.211, 23.242], [0.771, 1.68, 13.859], [5.471, 10.222, 11.723], [0.713, 2.34, 17.998], [4.881, 4.154, 17.258], [7.334, 6.79, 19.565], [7.6, 4.917, 18.309], [3.857, 9.377, 14.836], [2.43, 7.159, 14.567], [7.835, 4.859, 15.874], [6.088, 2.943, 15.33], [0.5, 3.895, 10.465], [4.396, 3.568, 13.437], [4.116, 5.572, 15.402], [7.52, 0.042, 14.739], [1.922, 0.113, 15.41], [2.221, 0.116, 11.774]]}, "run_times": ["melt and quench of 2 cells with the learned potential PET-MAD, 64 runs (160 atoms): 2,060 to 5,392 s each on 4 vCPUs (AMD EPYC, Intel Xeon).", "r²SCAN relaxation, 127 runs (160 atoms): 83 to 706 s each on 16 vCPUs (AMD EPYC, Intel Xeon).", "HSE06 single point, 4 runs (160 atoms): 406 to 810 s each on 16 vCPUs (AMD EPYC, Intel Xeon)."]}